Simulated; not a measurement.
{"formula": "K2Hg3Ge2S8", "space_group": "C2", "property": "electronic permittivity and Born charges", "method": {"name": "HSE06 perturbation theory, with the ions held, on the structure from r²SCAN+rVV10", "program": "dft", "known_error": "In our tests of HSE06 on 19 crystals without moments, the electronic permittivity was typically 2% from the measured one, and at worst 35% too low."}, "notes": ["The indices and the reflectance, at normal incidence, hold well below the gap and above the vibrations, and the polarisability is by Clausius and Mossotti's relation. A single permittivity is a mean over directions, and the single index and the reflectance follow from the mean electronic permittivity. The principal indices are listed lowest first, and the birefringence is their spread.", "Tensors have x along a and y in the plane of a and b, and a Born tensor is that of the atom at its site's listed position, with a row for each direction of the field. An element's sites are numbered in the structure's order.", "The structure's stability wasn't tested in HSE06.", "The values leave out spin–orbit coupling.", "The remaining notes are on the crystal's structure and ground state.", "The gap in r²SCAN+rVV10 is typically 20 to 30% too narrow, by our tests."], "values": {"electronic_permittivity": 4.86, "refractive_index": 2.2, "principal_refractive_indices": [2.069, 2.204, 2.331], "birefringence": 0.262, "reflectance_below_the_gap": 0.141, "electronic_polarisability_Å3_per_formula_unit": 51.5, "electronic_permittivity_tensor": [[5.19, 0, 0.29], [0, 4.28, 0], [0.29, 0, 5.1]], "born_charges_e": [{"site": "K", "mean": 1.24, "tensor": [[1.22, 0.12, -0.07], [0.03, 1.29, 0.07], [-0.08, 0.04, 1.21]]}, {"site": "Hg1", "mean": 2.12, "tensor": [[2.73, 0, -0.32], [0, 1.65, 0], [0.07, 0, 1.99]]}, {"site": "Hg2", "mean": 2.07, "tensor": [[2.69, 0, 0.51], [0, 1.42, 0], [-0.11, 0, 2.11]]}, {"site": "Hg3", "mean": 1.78, "tensor": [[1.94, 0, -0.01], [0, 0.96, 0], [0.74, 0, 2.43]]}, {"site": "Ge", "mean": 2.88, "tensor": [[2.9, -0.46, 0.57], [-0.29, 2.83, 0.54], [-0.18, -0.79, 2.9]]}, {"site": "S1", "mean": -1.68, "tensor": [[-2.0, -0.35, 0.03], [-0.45, -1.45, 0.37], [0.22, 0.31, -1.6]]}, {"site": "S2", "mean": -1.81, "tensor": [[-2.13, -0.64, -0.08], [-0.69, -1.5, -0.01], [-0.1, 0, -1.81]]}, {"site": "S3", "mean": -1.55, "tensor": [[-1.39, 0.19, -0.35], [0.13, -1.09, 0.3], [-0.28, 0.59, -2.16]]}, {"site": "S4", "mean": -2.06, "tensor": [[-2.29, 0.02, -0.19], [-0.01, -2.09, 0.79], [0.06, 0.43, -1.81]]}]}, "structure": {"cell": {"a": 9.722, "b": 8.187, "c": 9.668, "beta": 93.86}, "sites": [["K", "4c", 0.2244, 0, 0.737], ["Hg", "2a", 0, 0.324, 0], ["Hg", "2a", 0, 0.8099, 0], ["Hg", "2b", 0, 0.6384, 0.5], ["Ge", "4c", 0.235, 0.4973, 0.7664], ["S", "4c", 0.0411, 0.3506, 0.7548], ["S", "4c", 0.0761, 0.8428, 0.2424], ["S", "4c", 0.2374, 0.6429, 0.5698], ["S", "4c", 0.2503, 0.1453, 0.0466]], "relaxed_in": "r²SCAN+rVV10", "starting_structure": "a measured one from the Crystallography Open Database"}, "ground_state": {"method": "r²SCAN+rVV10", "program": "dft", "energy_above_hull_meV_per_atom": 0, "magnetic_order": "none"}, "run_times": {"this_property": ["HSE06 single point (15 atoms, 16 k-points): 24 s on 16 vCPUs (AMD EPYC).", "HSE06 DFPT permittivity and Born charges with their ground state (15 atoms, 16 k-points, further k-points of its own for the field's response): 70 s on 32 vCPUs (AMD EPYC).", "Together these used 44 vCPU-minutes."]}}